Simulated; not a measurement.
{"formula": "HfAg", "space_group": "P4/nmm", "property": "relaxed structure and ground state", "method": {"name": "PBE+D3", "program": "dft", "in_general": "The crystal is relaxed with density functional theory in a plane-wave PAW code, using PBE+D3, with spin. That is PBE, a GGA functional, with the D3(BJ) correction for dispersion forces. DFT starts from a learned potential's guess (PET-MAD or PET-OMat) where that lies near the starting structure, and from the starting structure too where the guess goes far. A few collinear magnetic orders are tried wherever a moment survives, and the relaxation keeps the starting symmetry unless such an order lowers it. All this is at 0 K, for perfectly ordered crystals, without zero-point energy, spin–orbit coupling or a Hubbard U."}, "structure": {"origin_choice": 2, "cell": {"a": 3.404, "c": 6.564}, "sites": [["Hf", "2c", 0.25, 0.25, 0.1407], ["Ag", "2c", 0.25, 0.25, 0.6152]], "relaxed_in": "PBE+D3", "starting_structure": "a calculated one from the Materials Project", "before_relaxation": {"space_group": "P4/nmm", "origin_choice": 2, "cell": {"a": 3.422, "c": 6.572}, "sites": [["Hf", "2c", 0.25, 0.25, 0.1415], ["Ag", "2c", 0.25, 0.25, 0.6159]]}}, "values": {"volume_Å3_per_atom": 19.02, "density_g_per_cm3": 12.5, "formation_energy_eV_per_atom": -0.131, "band_gap_eV": 0.0, "magnetic_order": "none"}, "notes_on_the_results": {"notes": ["Relaxed HfAg: space group P4/nmm, 4 atoms in the primitive cell, 19.02 Å³ per atom, 12.50 g/cm³", "Neighbours: Hf has 6 Ag (4 at 2.89, 1 at 3.11 and 1 at 3.45 Å) and 8 Hf (4 at 3.03 and 4 at 3.40 Å). Ag has 4 Ag at 2.84 Å and 6 Hf (4 at 2.89, 1 at 3.11 and 1 at 3.45 Å) [4 more Ag at 3.40 Å].", "Formation energy: −0.131 eV per atom, from hcp Hf (space group P6_3/mmc) and fcc Ag (space group Fm-3m).", "Magnetism: no moments. No lower state came from starting with parallel spins.", "Band gap (PBE+D3): none, so it is a metal. The density of states at the Fermi level, averaged over about 0.1 eV, is 0.53 per eV per atom."]}, "run_times": {"this_calculation": ["PBE+D3 single point, 4 runs (4 atoms): from 5 s (128 k-points, spin-polarised) to 7 s (400 k-points, spin-polarised, light settings) on 4 vCPUs, summing to 23 s.", "PBE+D3 relaxation, 2 runs (4 atoms, 5 steps): 10 s (486 k-points) and 30 s (2,744 k-points) on 4 vCPUs (Intel Xeon).", "PBE+D3 single point with band energies (4 atoms, 576 k-points, bands at 270 k-points): 12 s on 4 vCPUs (Intel Xeon).", "s-dftd3, D3 dispersion energies at several volumes (4 atoms): 1 s on 4 vCPUs (Intel Xeon).", "Together these used 5.1 vCPU-minutes."]}}